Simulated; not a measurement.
{"material": "amorphous SiO₂/largely crystalline HfO₂ with an oxide layer of 75% Be and 25% Mg", "family": "dipole layers between amorphous silica and largely crystalline hafnia", "design": {"dopant": "Be", "codopant": "Mg", "share": 25}, "added_cations_1e14_per_cm2": {"Be": 5.44, "Mg": 1.81}, "method": "Learned potentials made this structure. NEP89 quenched the two films, and PET-MAD relaxed them, and then, with every mass set to 25 u, melted the middle of the stack at 5000 K, held it at 3200 K for 4.5 ps, cooled it to 1400 K in 9 ps and then to 100 K, and relaxed it. r²SCAN at 500 eV (PAW, Γ point, dipole correction) then relaxed it for up to 12 steps, towards 0.12 eV/Å. Atoms tagged 0 stayed where the potentials put them, and those tagged 2 moved as one body. The undoped stacks' and crystalline oxides' values were calculated beforehand in the DFT code, with the same PAW files. A threshold shift is the vacuum step of a blank, which is the same stack with a layer of HfO₂, less this stack's.", "check_against_measurements": "This method missed its check: for six elements, differences between mean shifts were 0.32 V off, where 0.25 was allowed and predicting no change gives 0.44. That supports a large change's direction, and not its size. The other quantities are unchecked. No measured shift was compared for Be.", "limits": "There is no silicon channel, gate metal or fixed charge, and the layer was put at the interface by hand. The potentials have no explicit long-range electrostatics. PET-MAD's energies favour large dipoles more than r²SCAN's do, so it probably exaggerates differences between layers. The slab's free faces can set its gap. The melt's height is fixed by an assumed volume for each oxide, which the added thickness mostly repeats.", "note": "This is one small glass. Its step scatters from glass to glass by 0.6 to 1.2 V, depending on the layer, so only the mean of many is a prediction. A state's shares are as the DFT code divides it among the atoms, and another division would give other shares.", "zero_of_the_shifts": "The blank only adds HfO₂ to HfO₂, which should shift nothing, yet its vacuum step lies 0.26 ± 0.05 V from that of the stack with no layer, for an unknown cause. So the zero of these shifts is unsure by about that much, and those from the blank were mostly more negative than the measured ones.", "threshold_shift_of_all_cells_V": {"mean": 0.016, "standard_error": 0.08, "cells": 127, "mean_from_the_stack_with_no_layer": 0.277}, "r2SCAN": {"vacuum_step_hafnia_less_silica_eV": -1.769, "slab_gap_eV": 4.137, "highest_filled_state_shares": {"Si": 0.0, "O": 0.93, "Hf": 0.04, "Be": 0.02, "Mg": 0.0}, "lowest_empty_state_shares": {"Si": 0.0, "O": 0.4, "Hf": 0.6, "Be": 0.0, "Mg": 0.0}, "threshold_shift_V": 1.148, "largest_force_left_eV_per_angstrom": 0.041, "dopants": {"Be": {"effective_coordination_number": 3.21, "oxygen_bond_angstrom": 1.578, "share_of_its_oxygens_on_Si": 0.6, "share_of_its_oxygens_on_Hf": 0.47}, "Mg": {"effective_coordination_number": 3.99, "oxygen_bond_angstrom": 2.005, "share_of_its_oxygens_on_Si": 0.62, "share_of_its_oxygens_on_Hf": 0.38}}, "Si_O_Si_bridges": 42, "oxygens_on_one_Si": 12, "O_O_bonds": 0}, "structure_from_the_learned_potentials": {"cell_angstrom": [10.5, 10.5, 28.0], "elements": "Si O O Si Si O O O O Si O O O Si O Si O Si O O O O Si O Si Si Si Si O O Si O O O Si Si Si Si O O O O Si O O O Si O O O O O O O O Si O O O O O O O O O Si O Si O Si O Si O O O Hf O O Hf O Hf Hf Hf O O Hf Hf O Hf O O O Hf O Hf O O O O O Hf Hf O O Hf O Hf O O O O O O Hf Hf O O Hf O O O O O Hf O Hf O O O Hf O Hf O O O Hf Hf O O Hf O O O O O Be Mg O O O Be Be Be Be O O Be Mg O O", "tags": "0111101011101010110111000111001100110100100001010011111111011110001000012122112121212112222112111121222122111121111221221211222222122112121121211111111111111111", "positions_angstrom": [[6.169, 8.598, 8.662], [0.784, 0.356, 11.444], [9.504, 3.166, 9.778], [9.826, 10.178, 11.162], [7.992, 5.97, 12.218], [3.147, 6.063, 6.903], [2.479, 4.892, 11.124], [7.966, 6.501, 6.159], [5.404, 8.327, 10.084], [8.633, 0.239, 14.061], [5.63, 6.273, 18.103], [3.481, 0.656, 8.322], [6.559, 5.244, 12.408], [1.668, 5.991, 7.593], [5.758, 8.822, 12.767], [1.436, 3.488, 6.294], [1.235, 9.186, 13.577], [1.194, 1.685, 12.271], [7.749, 8.847, 8.853], [0.979, 1.399, 13.828], [5.148, 1.11, 10.339], [1.397, 7.242, 11.665], [9.06, 3.06, 6.639], [9.16, 4.525, 7.284], [2.323, 1.757, 8.51], [9.956, 4.032, 11.048], [4.988, 5.172, 12.276], [1.524, 6.094, 10.568], [2.502, 4.258, 5.281], [5.231, 5.897, 5.503], [8.73, 7.785, 9.662], [8.878, 4.63, 12.053], [0.892, 1.212, 9.032], [1.892, 6.64, 9.073], [4.809, 8.208, 11.594], [7.924, 2.972, 15.159], [6.396, 6.218, 6.647], [2.141, 8.158, 12.801], [6.425, 4.864, 7.584], [9.197, 1.808, 7.673], [4.529, 6.591, 11.686], [5.918, 7.503, 7.502], [6.14, 3.351, 7.007], [2.119, 2.193, 6.958], [5.834, 2.175, 8.076], [2.926, 2.959, 9.426], [3.899, 4.96, 5.93], [3.355, 8.864, 11.936], [10.445, 3.09, 5.699], [4.702, 3.563, 6.258], [2.711, 7.065, 13.891], [2.713, 2.208, 11.912], [0.118, 5.348, 10.412], [0.357, 3.021, 11.909], [7.282, 9.941, 14.44], [3.162, 3.44, 10.939], [4.698, 3.787, 11.394], [9.094, 0.649, 10.087], [7.493, 2.953, 6.124], [4.246, 4.91, 13.704], [8.033, 6.914, 10.876], [9.836, 8.713, 10.442], [8.366, 1.858, 14.069], [9.209, 6.753, 8.49], [0.376, 6.528, 6.672], [5.028, 0.92, 8.741], [9.043, 10.24, 12.574], [9.854, 1.72, 9.155], [5.696, 10.062, 8.241], [9.309, 6.097, 7.042], [1.32, 4.409, 7.653], [3.114, 5.693, 14.591], [7.435, 10.096, 20.902], [0.438, 8.979, 17.262], [2.181, 2.361, 22.667], [5.685, 3.732, 21.192], [7.181, 4.288, 17.58], [8.338, 6.468, 16.568], [3.937, 6.316, 22.295], [4.903, 10.153, 15.14], [2.185, 3.731, 21.194], [5.629, 9.812, 17.038], [9.184, 8.983, 21.195], [6.264, 3.117, 15.18], [5.688, 5.171, 22.718], [7.54, 2.408, 18.445], [0.41, 7.336, 18.564], [7.434, 7.571, 20.71], [0.437, 6.318, 22.295], [0.432, 7.57, 20.71], [9.185, 7.612, 22.668], [7.059, 0.662, 17.551], [2.314, 9.909, 17.491], [5.687, 10.421, 22.717], [2.17, 4.797, 17.179], [4.215, 0.622, 17.656], [9.189, 6.152, 18.866], [9.283, 3.519, 19.004], [2.182, 7.611, 22.67], [2.156, 3.574, 19.051], [2.184, 8.982, 21.196], [7.437, 6.317, 22.294], [3.93, 7.57, 20.711], [9.474, 0.917, 18.472], [0.435, 1.068, 22.292], [0.435, 10.095, 20.904], [0.434, 2.259, 18.611], [5.693, 8.736, 19.006], [1.984, 4.603, 14.996], [8.545, 4.487, 15.064], [0.431, 2.319, 20.708], [6.292, 6.241, 15.165], [2.143, 0.147, 15.64], [9.223, 4.768, 17.154], [7.536, 7.268, 18.405], [9.185, 10.421, 22.718], [3.928, 2.319, 20.709], [5.601, 4.94, 16.465], [0.437, 4.847, 20.905], [2.186, 10.42, 22.719], [1.987, 1.015, 18.636], [5.682, 2.362, 22.663], [2.34, 6.243, 18.615], [4.019, 7.381, 18.642], [2.188, 5.169, 22.72], [3.935, 1.068, 22.293], [9.182, 2.362, 22.664], [3.935, 4.846, 20.904], [5.683, 7.612, 22.666], [9.185, 3.733, 21.192], [8.611, 2.572, 16.588], [7.436, 1.069, 22.291], [3.934, 10.095, 20.905], [2.197, 8.678, 19.136], [5.603, 1.264, 13.144], [5.684, 8.983, 21.194], [3.832, 2.314, 18.611], [7.43, 2.322, 20.708], [5.674, 2.934, 19.108], [9.032, 9.944, 17.228], [9.186, 5.171, 22.718], [9.073, 8.692, 18.94], [7.436, 4.848, 20.902], [3.852, 8.611, 17.096], [7.378, 8.713, 16.917], [7.911, 5.988, 15.04], [1.878, 2.612, 15.076], [8.264, 6.779, 13.6], [3.972, 3.689, 17.152], [9.738, 10.362, 15.237], [5.807, 10.267, 13.772], [5.168, 2.221, 14.363], [5.303, 1.496, 11.717], [0.964, 10.383, 14.52], [0.81, 3.208, 16.856], [0.448, 5.91, 17.052], [3.608, 0.554, 15.15], [6.812, 7.986, 14.191], [3.74, 2.03, 14.841], [3.685, 5.971, 16.122]]}, "structure_after_r2SCAN": {"cell_angstrom": [10.5, 10.5, 28.0], "elements": "Si O O Si Si O O O O Si O O O Si O Si O Si O O O O Si O Si Si Si Si O O Si O O O Si Si Si Si O O O O Si O O O Si O O O O O O O O Si O O O O O O O O O Si O Si O Si O Si O O O Hf O O Hf O Hf Hf Hf O O Hf Hf O Hf O O O Hf O Hf O O O O O Hf Hf O O Hf O Hf O O O O O O Hf Hf O O Hf O O O O O Hf O Hf O O O Hf O Hf O O O Hf Hf O O Hf O O O O O Be Mg O O O Be Be Be Be O O Be Mg O O", "tags": "0111101011101010110111000111001100110100100001010011111111011110001000012122112121212112222112111121222122111121111221221211222222122112121121211111111111111111", "positions_angstrom": [[6.169, 8.598, 8.662], [0.952, 0.223, 11.364], [9.449, 3.148, 9.773], [9.976, 10.09, 11.077], [8.154, 5.917, 12.181], [3.147, 6.063, 6.903], [2.599, 4.847, 11.128], [7.966, 6.501, 6.159], [5.436, 8.297, 10.08], [8.837, 0.052, 13.965], [5.883, 5.96, 17.996], [3.481, 0.656, 8.322], [6.734, 5.157, 12.327], [1.668, 5.991, 7.593], [5.955, 8.64, 12.744], [1.436, 3.488, 6.294], [1.352, 9.02, 13.57], [1.328, 1.567, 12.183], [7.749, 8.847, 8.853], [1.134, 1.254, 13.737], [5.155, 1.083, 10.325], [1.49, 7.143, 11.674], [9.06, 3.06, 6.639], [9.16, 4.525, 7.284], [2.323, 1.757, 8.51], [10.053, 3.947, 11.018], [5.165, 5.071, 12.212], [1.612, 6.019, 10.553], [2.502, 4.258, 5.281], [5.231, 5.897, 5.503], [8.761, 7.793, 9.634], [9.064, 4.594, 12.072], [0.892, 1.212, 9.032], [1.892, 6.64, 9.073], [4.938, 8.09, 11.604], [8.161, 2.758, 15.001], [6.396, 6.218, 6.647], [2.272, 8.006, 12.812], [6.425, 4.864, 7.584], [9.197, 1.808, 7.673], [4.671, 6.48, 11.642], [5.918, 7.503, 7.502], [6.14, 3.351, 7.007], [2.119, 2.193, 6.958], [5.834, 2.175, 8.076], [2.956, 2.957, 9.402], [3.899, 4.96, 5.93], [3.5, 8.738, 11.999], [10.445, 3.09, 5.699], [4.702, 3.563, 6.258], [2.868, 6.903, 13.886], [2.833, 2.155, 11.877], [0.244, 5.226, 10.352], [0.446, 2.865, 11.799], [7.484, 9.784, 14.396], [3.274, 3.398, 10.911], [4.826, 3.726, 11.316], [9.17, 0.624, 10.12], [7.493, 2.953, 6.124], [4.477, 4.79, 13.663], [8.143, 6.911, 10.883], [9.964, 8.672, 10.293], [8.592, 1.67, 13.888], [9.209, 6.753, 8.49], [0.376, 6.528, 6.672], [5.028, 0.92, 8.741], [9.223, 10.01, 12.5], [9.854, 1.72, 9.155], [5.696, 10.062, 8.241], [9.309, 6.097, 7.042], [1.32, 4.409, 7.653], [3.316, 5.526, 14.542], [7.698, 9.755, 20.72], [0.679, 8.693, 17.092], [2.445, 2.02, 22.486], [5.949, 3.391, 21.011], [7.448, 4.026, 17.44], [8.633, 6.215, 16.447], [4.2, 5.975, 22.114], [5.089, 9.932, 15.015], [2.448, 3.39, 21.013], [5.871, 9.54, 16.887], [9.448, 8.642, 21.013], [6.501, 2.886, 15.061], [5.951, 4.83, 22.537], [7.804, 2.117, 18.273], [0.649, 7.048, 18.391], [7.697, 7.23, 20.529], [0.7, 5.976, 22.114], [0.696, 7.228, 20.529], [9.448, 7.271, 22.487], [7.322, 0.362, 17.398], [2.55, 9.613, 17.314], [5.95, 10.08, 22.536], [2.412, 4.514, 17.083], [4.464, 0.336, 17.5], [9.447, 5.838, 18.726], [9.55, 3.21, 18.835], [2.446, 7.27, 22.489], [2.404, 3.256, 18.883], [2.448, 8.64, 21.015], [7.7, 5.976, 22.113], [4.193, 7.228, 20.53], [9.714, 0.619, 18.292], [0.699, 0.727, 22.111], [0.698, 9.754, 20.723], [0.686, 1.936, 18.439], [5.929, 8.435, 18.828], [2.222, 4.391, 14.901], [8.771, 4.269, 14.924], [0.695, 1.978, 20.527], [6.526, 6.007, 15.118], [2.347, 0.0, 15.531], [9.5, 4.478, 17.003], [7.785, 6.94, 18.238], [9.448, 10.08, 22.537], [4.192, 1.978, 20.528], [5.84, 4.647, 16.347], [0.7, 4.506, 20.724], [2.449, 10.079, 22.537], [2.241, 0.707, 18.475], [5.946, 2.021, 22.482], [2.578, 5.937, 18.515], [4.258, 7.079, 18.443], [2.451, 4.828, 22.538], [4.199, 0.727, 22.112], [9.446, 2.021, 22.483], [4.199, 4.505, 20.723], [5.946, 7.271, 22.485], [9.449, 3.392, 21.011], [8.845, 2.311, 16.416], [7.699, 0.728, 22.11], [4.198, 9.754, 20.723], [2.453, 8.375, 18.953], [5.84, 1.058, 13.074], [5.948, 8.642, 21.012], [4.088, 2.015, 18.44], [7.694, 1.98, 20.526], [5.934, 2.625, 18.921], [9.246, 9.641, 17.07], [9.45, 4.83, 22.537], [9.313, 8.38, 18.764], [7.7, 4.507, 20.721], [4.096, 8.338, 16.915], [7.591, 8.404, 16.724], [8.148, 5.782, 14.953], [2.12, 2.404, 14.956], [8.451, 6.668, 13.584], [4.213, 3.409, 17.001], [9.948, 10.194, 15.138], [6.018, 10.061, 13.685], [5.406, 2.0, 14.272], [5.451, 1.337, 11.692], [1.134, 10.248, 14.447], [1.022, 2.952, 16.71], [0.71, 5.638, 16.908], [3.822, 0.358, 15.035], [7.0, 7.81, 14.227], [3.975, 1.828, 14.721], [3.909, 5.747, 16.08]]}, "run_times": ["melt and quench of 2 cells with the learned potential PET-MAD, 64 runs (160 atoms): 1,995 to 9,053 s each on 4 vCPUs (AMD EPYC, Intel Xeon).", "r²SCAN relaxation, 128 runs (160 atoms): 138 to 1,126 s each on 16 vCPUs (AMD EPYC, Intel Xeon).", "HSE06 single point, 4 runs (160 atoms): 583 to 738 s each on 16 vCPUs (Intel Xeon)."]}